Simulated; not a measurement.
{"formula": "ZnPbP14", "space_group": "Pnma", "property": "band gap under pressure", "method": {"name": "r²SCAN, from cells of slightly less and more volume with the shape and atoms relaxed, at 0 K", "program": "dft", "known_error": "In our tests of r²SCAN on nine mostly stiff crystals without moments, the gap's dE/d ln V was on average 1.0 eV from the measured one and its dE/dP 7 meV per GPa, though a soft crystal's error per GPa can be many times that."}, "notes": ["The slopes leave out spin–orbit coupling, which can change them."], "caution": "Some of these results are doubtful; see the notes after them.", "structure": {"cell": {"a": 12.962, "b": 9.836, "c": 10.756}, "sites": [["Zn", "4c", 0.1738, 0.25, -0.0058], ["Pb", "4c", 0.32, 0.25, 0.5869], ["P", "4c", 0.0277, 0.25, 0.8465], ["P", "4c", 0.0932, 0.25, 0.3944], ["P", "4c", 0.3168, 0.25, 0.8489], ["P", "4c", 0.4504, 0.25, 0.2229], ["P", "8d", 0.024, 0.5779, 0.8515], ["P", "8d", 0.0575, 0.0832, 0.7144], ["P", "8d", 0.0864, 0.5778, 0.4097], ["P", "8d", 0.143, 0.055, 0.1248], ["P", "8d", 0.185, 0.079, 0.3208]], "relaxed_in": "r²SCAN", "starting_structure": "a calculated one from the Materials Project"}, "values": {"gap_slope_with_pressure_meV_per_GPa": null, "gap_slope_with_log_volume_eV": null, "least_direct_gap_slope_with_log_volume_eV": null, "hydrostatic_bulk_modulus_GPa": 22.6}, "ground_state": {"method": "r²SCAN", "program": "dft", "energy_above_hull_meV_per_atom": 0, "band_gap_eV": 1.46, "band_gap_with_spin_orbit_eV": 1.46, "magnetic_order": "none"}, "notes_on_the_results": {"notes": ["With 2% less and more volume (steps of 0.02 in ln V), and the shape and atoms relaxed, the pressure changes by +0.49 and −0.41 GPa, which is a bulk modulus of 22.6 GPa. Each 1% of volume changes a by 0.55%, b by 0.06% and c by 0.39%.", "The r²SCAN gap changes by −72 meV when squeezed and by +41 meV when stretched. Those make no single slope, as the bottom of the conduction bands moves to another k-point when squeezed. The squeezed side alone gives a dE/d ln V of 3.58 eV and the stretched side 2.04, and neither counts as a result.", "The least direct gap is given no slope, since the cell folds the bands of a smaller one.", "The remaining notes are on the crystal's structure and ground state.", "Learned potentials relaxed some other structures of this formula and put them higher, and DFT didn't calculate them, so one may still be lower.", "Spin–orbit coupling narrows the gap in r²SCAN little, if at all. In our tests on such compounds of Pb, Bi or Po, that gap was typically 20 to 30% narrower than HSE06's, which may itself be too wide."]}, "run_times": {"this_property": ["r²SCAN relaxation in a fixed cell, 6 runs (64 atoms, 36 k-points): from 70 s (4 steps) to 2.2 min (5 steps) on 16 vCPUs (Intel Xeon), summing to 9.6 min.", "r²SCAN single point with band energies, 3 runs (64 atoms, 8 k-points, bands at 64 k-points): 76 s to 1.8 min each on 16 vCPUs (Intel Xeon), summing to 4.4 min.", "Together these used 3.7 vCPU-hours."]}}